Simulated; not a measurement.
{"formula": "Sr2Au4In3", "space_group": "Cmce", "property": "plasma frequency and Fermi velocity", "method": {"name": "r²SCAN", "program": "The DFT code and BoltzTraP2 26.3.1", "known_error": "In our tests on 28 metals, its plasma frequencies missed the measured ones by 13% in the median and were mostly too high, most of all in the magnets Fe and FeSn, at 1.7 and 2.6 times the measured."}, "notes": ["BoltzTraP2 interpolated the bands from 1495 irreducible k-points. The sums over the Fermi surface are at 300 K, without spin–orbit coupling. The plasma frequency is Drude's, unscreened. All electrons are taken to have one mean free path λ, which isn't calculated. Correlations that make electrons heavier are left out."], "structure": {"cell": {"a": 6.362, "b": 16.652, "c": 8.221}, "sites": [["Sr", "8f", 0, 0.1082, 0.4122], ["Au", "8e", 0.25, 0.4472, 0.25], ["Au", "8f", 0, 0.1813, 0.0368], ["In", "4a", 0, 0, 0], ["In", "8e", 0.25, 0.2784, 0.25]], "relaxed_in": "r²SCAN", "starting_structure": "a calculated one from the Alexandria database"}, "values": {"plasma_frequency_eV": 3.79, "rms_fermi_velocity_1e5_m_per_s": 6.01, "resistivity_times_mean_free_path_1e-16_ohm_m2": 21.9, "lowest_plasma_frequency_eV": 3.58, "highest_plasma_frequency_eV": 4.08, "resistivity_times_mean_free_path_along_best_axis_1e-16_ohm_m2": 19.0, "resistivity_times_mean_free_path_along_worst_axis_1e-16_ohm_m2": 24.2}, "ground_state": {"method": "r²SCAN", "program": "dft", "energy_above_hull_meV_per_atom": 53, "magnetic_order": "none"}, "notes_on_the_results": {"notes": ["The plasma frequency is 4.08 eV along c, 3.69 along b and 3.58 along a, with a root mean square of 3.79. On their own k-mesh, these sums have 0.37 states per eV and atom at the Fermi level.", "The resistivity times λ is 19.0 × 10⁻¹⁶ Ω m² along c, 23.0 along b and 24.2 along a, with a harmonic mean of 21.9."]}, "run_times": {"this_property": ["r²SCAN single point with band energies, 10 runs (18 atoms, 96 k-points): from 25 s (bands at 37 k-points) to 95 s (bands at 747 k-points) on 16 vCPUs (Intel Xeon), summing to 10 min.", "BoltzTraP2, band interpolation and Boltzmann transport, 5 runs (18 atoms, 8 bands): from 4 s (37 irreducible k-points) to 17 s (1,495 irreducible k-points) on 4 vCPUs (Intel Xeon), summing to 39 s.", "Together these used 2.7 vCPU-hours."]}}